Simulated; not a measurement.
{"formula": "Ti5S8", "space_group": "Pm", "property": "relaxed structure and formation energy", "method": {"name": "r²SCAN+rVV10", "program": "dft", "known_error": "On layered crystals in our tests, it missed measured formation enthalpies by 0.08 eV per atom and volumes by 1.9% on average. Its competing phases and elements may have used any of our builds. Put on one zero, their energies agreed within 0.13 meV per atom in nine of ten, but about one magnetic run in fifty ended in another state."}, "notes": ["A learned potential took the relaxation's first steps, and DFT finished it. No distortion of lower symmetry was looked for, except any that an order of spins or orbitals brings, so the crystal may be unstable against one.", "The hull is built from a list of measured and predicted phases of these elements, in the same method. Most of those were relaxed by a learned potential and then loosely by DFT, which in a few left the potential's cell as it was.", "In our tests the cohesive energies of 22 transition metals missed by 0.4 eV per atom on average, and a compound carries its elements' errors in proportion.", "The states at the Fermi level are averaged over about 0.1 eV.", "A label such as Ti1 counts that element's sites, in the structure's order.", "The formation energy is relative to ω-Ti (lower in r²SCAN+rVV10 than its usual form) and orthorhombic S₈.", "Without a U, r²SCAN+rVV10 can turn an insulating sulfide or selenide with moments into a metal, as r²SCAN did GaV₄S₈ in our tests, though most such metals had no gap in HSE06 either."], "caution": "Some of these results are doubtful; see the notes after them.", "values": {"formation_energy_eV_per_atom": -1.594, "energy_above_hull_meV_per_atom": 41, "cohesive_energy_eV_per_atom": 5.38, "band_gap_eV": 0.0, "states_at_fermi_level_per_eV_per_atom": 0.47, "unenhanced_sommerfeld_coefficient_mJ_per_K2_per_mol_of_atoms": 1.1, "density_g_per_cm3": 3.51, "volume_Å3_per_atom": 18.06, "magnetic_order": "antiferromagnetic", "kind_of_order_is_decided_in_this_method": true, "net_moment_μB_per_formula_unit": 0.0, "dimensions_of_bonding": 2, "is_polar": true, "nearest_neighbours_Å": {"Ti–S": 2.37}, "neighbours": {"Ti1, Ti4, Ti7, Ti10, Ti11, Ti12, Ti13, Ti14 and Ti15": "6 S at 2.39 to 2.53 Å [TiS₆ octahedron, angles 85 to 93°]", "Ti2, Ti3, Ti5, Ti6, Ti8 and Ti9": "6 S at 2.37 to 2.54 Å and 1 Ti at 3.10 Å [TiS₆ octahedron, angles 85 to 96°]", "S1, S2, S5, S6, S9, S10, S14, S15, S18, S20, S22 and S23": "3 Ti at 2.39 to 2.46 Å", "S3, S8 and S11": "4 Ti at 2.37 to 2.47 Å", "S4, S7 and S12": "4 Ti at 2.45 to 2.50 Å", "S13, S17 and S21": "5 Ti at 2.39 to 2.47 Å", "S16, S19 and S24": "5 Ti at 2.51 to 2.54 Å"}, "lowest_mixture_of_other_formulas": [{"formula": "Ti2S3", "space_group": "Cc", "share_of_atoms": 0.513, "formation_energy_eV_per_atom": -1.67, "structure_is_by_analogy": true}, {"formula": "Ti7S12", "space_group": "P-1", "share_of_atoms": 0.487, "formation_energy_eV_per_atom": -1.599, "structure_is_from": "the Materials Project"}], "energy_above_that_mixture_meV_per_atom": 41}, "structure": {"cell": {"a": 5.927, "b": 3.416, "c": 34.796, "beta": 90.09}, "sites": [["Ti", "1a", 0, 0, 0], ["Ti", "1a", 0.026, 0, 0.4977], ["Ti", "1a", 0.0254, 0, 0.5868], ["Ti", "1a", 0.3386, 0, 0.1638], ["Ti", "1a", 0.3443, 0, 0.8309], ["Ti", "1a", 0.3437, 0, 0.9198], ["Ti", "1a", 0.6826, 0, 0.6668], ["Ti", "1a", 0.6853, 0, 0.333], ["Ti", "1a", 0.6832, 0, 0.2439], ["Ti", "1b", 0.1827, 0.5, 0.6642], ["Ti", "1b", 0.1998, 0.5, 0.3323], ["Ti", "1b", 0.5009, 0.5, 0.9975], ["Ti", "1b", 0.5402, 0.5, 0.4985], ["Ti", "1b", 0.8389, 0.5, 0.1664], ["Ti", "1b", 0.8588, 0.5, 0.8315], ["S", "1a", 0.0204, 0, 0.7048], ["S", "1a", 0.0267, 0, 0.371], ["S", "1a", 0.0195, 0, 0.2074], ["S", "1a", 0.0188, 0, 0.874], ["S", "1a", 0.3383, 0, 0.038], ["S", "1a", 0.3663, 0, 0.4596], ["S", "1a", 0.3593, 0, 0.2898], ["S", "1a", 0.3626, 0, 0.6232], ["S", "1a", 0.6759, 0, 0.1258], ["S", "1a", 0.6848, 0, 0.7928], ["S", "1a", 0.6805, 0, 0.9564], ["S", "1a", 0.7006, 0, 0.5409], ["S", "1b", 0.1597, 0.5, 0.9565], ["S", "1b", 0.1723, 0.5, 0.1245], ["S", "1b", 0.1836, 0.5, 0.7907], ["S", "1b", 0.1987, 0.5, 0.5417], ["S", "1b", 0.4983, 0.5, 0.2073], ["S", "1b", 0.5168, 0.5, 0.7062], ["S", "1b", 0.5173, 0.5, 0.8748], ["S", "1b", 0.5252, 0.5, 0.3731], ["S", "1b", 0.8412, 0.5, 0.6233], ["S", "1b", 0.835, 0.5, 0.0393], ["S", "1b", 0.865, 0.5, 0.4575], ["S", "1b", 0.8574, 0.5, 0.289]], "relaxed_in": "r²SCAN+rVV10", "before_relaxation": {"source": "a calculated one from the Materials Project", "space_group": "Pm", "cell": {"a": 5.958, "b": 3.419, "c": 35.364, "beta": 90.39}, "sites": [["Ti", "1a", 0, 0, 0], ["Ti", "1a", 0.0031, 0, 0.499], ["Ti", "1a", 0.0125, 0, 0.5877], ["Ti", "1a", 0.3327, 0, 0.1657], ["Ti", "1a", 0.3359, 0, 0.8323], ["Ti", "1a", 0.3459, 0, 0.9208], ["Ti", "1a", 0.6666, 0, 0.6667], ["Ti", "1a", 0.6702, 0, 0.3336], ["Ti", "1a", 0.6802, 0, 0.2448], ["Ti", "1b", 0.1685, 0.5, 0.6642], ["Ti", "1b", 0.1921, 0.5, 0.3331], ["Ti", "1b", 0.5019, 0.5, 0.9977], ["Ti", "1b", 0.5236, 0.5, 0.4993], ["Ti", "1b", 0.8344, 0.5, 0.1681], ["Ti", "1b", 0.8573, 0.5, 0.8325], ["S", "1a", 0.0089, 0, 0.7043], ["S", "1a", 0.0142, 0, 0.3709], ["S", "1a", 0.0156, 0, 0.2092], ["S", "1a", 0.0166, 0, 0.8751], ["S", "1a", 0.3419, 0, 0.0377], ["S", "1a", 0.3428, 0, 0.4614], ["S", "1a", 0.3493, 0, 0.2904], ["S", "1a", 0.3488, 0, 0.6234], ["S", "1a", 0.6708, 0, 0.128], ["S", "1a", 0.6763, 0, 0.7948], ["S", "1a", 0.6818, 0, 0.9567], ["S", "1a", 0.6836, 0, 0.5418], ["S", "1b", 0.1601, 0.5, 0.9565], ["S", "1b", 0.1673, 0.5, 0.1264], ["S", "1b", 0.1753, 0.5, 0.7917], ["S", "1b", 0.1781, 0.5, 0.5426], ["S", "1b", 0.4941, 0.5, 0.209], ["S", "1b", 0.5056, 0.5, 0.7061], ["S", "1b", 0.5115, 0.5, 0.8759], ["S", "1b", 0.5124, 0.5, 0.3741], ["S", "1b", 0.8266, 0.5, 0.6232], ["S", "1b", 0.8388, 0.5, 0.0394], ["S", "1b", 0.8422, 0.5, 0.4584], ["S", "1b", 0.8438, 0.5, 0.29]]}}, "notes_on_the_results": {"notes": ["Through its 6 S, each Ti shares a face with 0 to 1 Ti, edges with 5 to 8 Ti, and corners with 0 to 9 Ti (Ti–S–Ti 132 to 174°).", "The strongest bonds, judged by their lengths, form layers, and the shortest contact between those is S–S at 3.55 Å.", "Another structure of this formula, one from the Materials Project in space group C2/m, lies 38 meV per atom below the crystal. That structure has a formation energy of −1.632 eV per atom and 17.9 Å³ per atom, and is listed with 13 atoms in its primitive cell. On its own mesh of k-points, that structure's gap is zero in r²SCAN+rVV10.", "Only some starts reach its moments, and DFT often gives such a metal moments that the real one lacks, so this one's may not be real."]}, "run_times": {"relaxation_and_ground_state": ["The learned potential PET-MAD, first guess at the structure, which DFT may not use (39 atoms): 14 s on 4 vCPUs (AMD EPYC).", "r²SCAN+rVV10 single point, 55 runs: from 17 s (39 atoms, 60 k-points, light settings) to 10 min (78 atoms, 25 k-points, spin-polarised, light settings) on 16 vCPUs, summing to 2.8 h.", "r²SCAN+rVV10 relaxation, 11 runs: from 1.9 min (39 atoms, 120 k-points, 4 steps) to 12 min (78 atoms, 60 k-points, spin-polarised, 5 steps) on 16 vCPUs, summing to 84 min.", "r²SCAN+rVV10 single point with band energies (78 atoms, 60 k-points, bands at 69 k-points, spin-polarised): 13 min on 16 vCPUs (Intel Xeon).", "Together these used 71 vCPU-hours."]}}